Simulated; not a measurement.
{"formula": "GeSiO4", "space_group": "I-4", "property": "Seebeck coefficient against doping and temperature", "of": {"carriers": "electrons"}, "method": {"name": "Boltzmann equation at a constant relaxation time, on HSE06's bands with spin–orbit coupling, as our own script fitted them to its levels and r²SCAN's", "program": "The DFT code and BoltzTraP2 26.3.1"}, "notes": ["BoltzTraP2 interpolated the bands from 148 k-points that symmetry leaves distinct, and misses further points near the edges by about 1 meV.", "Each mass is that of one parabolic band with as many electrons and the same conductivity or Seebeck coefficient.", "The values without an axis are for grains of all orientations side by side.", "While one sign of carrier conducts, the coefficient depends on how the relaxation time changes with energy, and not on its length. The second set of values has scattering in proportion to the density of states, which in doped crystals missed measurements by more, nearly always falling short, and sometimes had the wrong sign.", "The highest power factor is sought among the dopings of 10¹⁷ to 10²¹ per cm³ that give the coefficient the carriers' own sign, and leave the Fermi level within 0.5 eV of the gap.", "Doping only moves the Fermi level in the static crystal's bands, which is crude at 10²¹ per cm³. Phonon drag and polarons are left out, and whether the crystal can be so doped or so heated isn't calculated.", "The remaining notes are on the crystal's structure and ground state.", "The gap in r²SCAN is typically 20 to 30% too narrow, by our tests."], "caution": "Some of these results are doubtful; see the notes after them.", "values": {"net_doping_per_cm3": [1e+18, 1e+19, 1e+20, 1e+21], "seebeck_coefficient_microvolt_per_K": {"300 K": [-411, -220, -72, null], "600 K": [-501, -305, -129, null], "900 K": [-554, -357, -172, null]}, "seebeck_coefficient_with_scattering_by_density_of_states_microvolt_per_K": {"300 K": [-363, -177, -46, null], "600 K": [-453, -258, -92, null], "900 K": [-505, -308, -129, null]}, "seebeck_coefficient_by_axis_microvolt_per_K": {"a": {"300 K": [-411, -220, -72, null], "600 K": [-501, -305, -129, null], "900 K": [-554, -357, -172, null]}, "c": {"300 K": [-411, -219, -71, null], "600 K": [-500, -305, -129, null], "900 K": [-554, -357, -172, null]}}, "conductivity_over_relaxation_time_1e18_per_ohm_m_s": {"300 K": [0.053, 0.53, 5.1, null], "600 K": [0.052, 0.51, 5.0, null], "900 K": [0.05, 0.5, 4.9, null]}, "conductivity_over_relaxation_time_by_axis_1e18_per_ohm_m_s": {"a": {"300 K": [0.052, 0.51, 5.0, null], "600 K": [0.05, 0.5, 4.9, null], "900 K": [0.049, 0.49, 4.8, null]}, "c": {"300 K": [0.055, 0.55, 5.3, null], "600 K": [0.054, 0.54, 5.2, null], "900 K": [0.053, 0.52, 5.1, null]}}, "fermi_level_above_the_conduction_band_bottom_eV": {"300 K": [-0.06, 0.01, 0.14, null], "600 K": [-0.17, -0.05, 0.13, null], "900 K": [-0.31, -0.12, 0.1, null]}, "conductivity_mass_in_electron_masses": {"300 K": [0.53, 0.54, 0.55, null], "600 K": [0.55, 0.55, 0.56, null], "900 K": [0.56, 0.56, 0.57, null]}, "seebeck_mass_in_electron_masses": {"300 K": [0.53, 0.53, 0.53, null], "600 K": [0.53, 0.53, 0.54, null], "900 K": [0.53, 0.53, 0.54, null]}, "highest_power_factor_over_relaxation_time_1e10_W_per_m_K2_s": {"300 K": 3.0, "600 K": 8.4, "900 K": 15}, "doping_at_that_power_factor_per_cm3": {"300 K": 3e+19, "600 K": 1e+20, "900 K": 2e+20}, "seebeck_coefficient_at_that_power_factor_microvolt_per_K": {"300 K": -137, "600 K": -132, "900 K": -135}, "gap_of_these_bands_eV": 6.8}, "structure": {"cell": {"a": 4.965, "c": 7.439}, "sites": [["Ge", "2a", 0, 0, 0], ["Si", "2c", 0, 0.5, 0.25], ["O", "8g", 0.1288, 0.2606, 0.1294]], "relaxed_in": "r²SCAN", "starting_structure": "a calculated one from the Alexandria database"}, "ground_state": {"method": "r²SCAN", "program": "dft", "energy_above_hull_meV_per_atom": 50, "magnetic_order": "none"}, "notes_on_the_results": {"notes": ["The bands are r²SCAN's, corrected by a fit to HSE06's own levels at 62 k-points. Near the edges the fit misses a point that is left out of it by about 2 meV, on average.", "The bands have a gap of 6.80 eV, against a gap of 5.58 eV in r²SCAN with spin–orbit coupling.", "Within 0.3 eV of their bottom, the conduction bands have minima at Γ (one valley).", "A null Seebeck coefficient at one doping is where the Fermi level would lie over 0.5 eV beyond the gap, which wasn't calculated."], "on_the_method": {"known_error": "In our only tests with gaps over 1 eV in r²SCAN, on three oxides and TiCoSb, whose gaps reach 2.2 eV, it fell short of all 14 measured coefficients, typically by a third."}}, "run_times": {"this_property": ["r²SCAN+SOC single point with band energies, 2 runs (6 atoms, 5×5×5 k-mesh): 9 s (bands at 67 k-points) and 10 s (bands at 97 k-points) on 16 vCPUs (AMD EPYC).", "r²SCAN+SOC single point with band energies, 3 runs (6 atoms, 5×5×5 k-mesh): from 8 s (bands at 7 k-points) to 16 s (bands at 21 k-points) on 4 vCPUs (AMD EPYC), summing to 36 s.", "Gaussian-process model of a hybrid's correction to the bands, 3 runs: 1 to 2 s each on 4 vCPUs (Intel Xeon), summing to 5 s.", "HSE06+SOC single point with band energies, 2 runs (6 atoms, 4×4×4 k-mesh, light settings): 46 s (bands at 20 k-points) and 62 s (bands at 28 k-points) on 16 vCPUs (AMD EPYC).", "BoltzTraP2, band interpolation and Boltzmann transport (6 atoms, 12 bands, 148 irreducible k-points): 11 s on 4 vCPUs (Intel Xeon).", "BoltzTraP2, band interpolation and search for valleys (6 atoms, 12 bands, 148 irreducible k-points): 4 s on 4 vCPUs (Intel Xeon).", "Together these used 38 vCPU-minutes."]}}